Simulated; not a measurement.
{"formula": "Ti8AuSn2", "space_group": "C2/m", "property": "altermagnetism and spin splitting", "method": {"name": "r²SCAN", "program": "dft", "known_error": "Its classing of a given order agreed with a second analysis for all 137 antiferromagnets in our tests, so it is as sure as the calculated order and structure."}, "notes": ["The values leave out spin–orbit coupling.", "The remaining notes are on the crystal's structure and ground state.", "r²SCAN can give a metal moments that are too large, or that the real one lacks, and can choose the wrong order."], "structure": {"cell": {"a": 15.693, "b": 4.658, "c": 5.402, "beta": 92.14}, "sites": [["Ti", "4i", 0.0864, 0, 0.5494], ["Ti", "4i", 0.1707, 0, 0.1167], ["Ti", "4i", 0.2669, 0, 0.6599], ["Ti", "4i", 0.4544, 0, 0.7191], ["Au", "2a", 0, 0, 0], ["Sn", "4i", 0.3525, 0, 0.1936]], "relaxed_in": "r²SCAN", "starting_structure": "a calculated one from the Alexandria database"}, "values": {"is_altermagnet": false, "largest_spin_moment_within_a_sphere_μB": 0.9}, "ground_state": {"method": "r²SCAN", "program": "dft", "energy_above_hull_meV_per_atom": 66, "magnetic_order": "antiferromagnetic"}, "notes_on_the_results": {"notes": ["In the calculated order, spins are opposed in all of the Ti1–Ti2 pairs at 2.73 Å and in all of the Ti1–Ti1 pairs at 2.75 Å. An element's sites are numbered as they come in the structure. The real crystal's pattern can be another.", "It isn't an altermagnet, since an inversion takes one spin's atoms to the other's, which makes the two spins' bands the same at every k-point. None of the orders that were searched is one."]}}